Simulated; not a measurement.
{"formula": "C12H14O16Zn3", "space_group": "P-1", "property": "one free layer's structure and bands, and the energy to peel it off the crystal", "method": {"name": "r²SCAN+rVV10, with HSE06 for the gap that is marked so", "program": "dft", "known_error": "In our tests its exfoliation energies lay within the wide scatter of measurements for three crystals and 35% under the one measurement for a fourth, the gaps of 11 monolayers were on average a fifth narrower than tunnelling spectra give on a substrate (which itself narrows them), and the ionisation energies of three dichalcogenides were within 0.15 eV of the usual values on a substrate, so that with the narrow gaps their affinities came out 0.4 to 0.6 eV too large, while wide-gap BN's ionisation energy was 1.5 eV too small. Those tests were all without HSE06."}, "notes": ["Energies are for each Å² that the layer has in the crystal.", "Here k is in the reciprocal vectors of the layer's cell.", "The layer's values leave out spin–orbit coupling.", "The shortest contact between the crystal's layers is H–O.", "The layer was relaxed with about 14 Å of vacuum between its images, keeping its symmetry, and wasn't tested for distortions or unstable vibrations. Its cell is converged to about 0.3% by its stress, with any steps made between relaxations in fixed cells.", "The space group and the ground state are the bulk crystal's, as are the sizes of the errors in the later notes, though their warnings about the method hold for the layer too.", "The remaining notes are on the crystal's structure and ground state.", "The gap in r²SCAN+rVV10 is typically 20 to 30% too narrow, by our tests."], "caution": "Some of these results are doubtful; see the notes after them.", "structure": {"free_layer": {"layer_group_in_its_standard_setting": "p-1", "cell": {"a": 6.206, "b": 9.445, "gamma": 100.7}, "columns": ["element", "x", "y", "height_Å"], "atoms": [["Zn", 0.4047, 0.6718, -1.592], ["Zn", 0.0, 0.0, 0.0], ["Zn", 0.5953, 0.3282, 1.592], ["H", 0.9752, 0.289, -3.78], ["H", 0.6963, 0.0808, -3.492], ["H", 0.8061, 0.3878, -2.903], ["H", 0.5306, 0.1507, -2.338], ["H", 0.1794, 0.2004, -1.626], ["H", 0.8157, 0.6656, -1.243], ["H", 0.6812, 0.5073, -1.115], ["H", 0.3188, 0.4927, 1.115], ["H", 0.1843, 0.3344, 1.243], ["H", 0.8206, 0.7996, 1.626], ["H", 0.4694, 0.8493, 2.338], ["H", 0.1939, 0.6121, 2.903], ["H", 0.3037, 0.9192, 3.492], ["H", 0.0248, 0.711, 3.78], ["C", 0.9392, 0.3281, -2.791], ["C", 0.6727, 0.0979, -2.427], ["C", 0.1426, 0.4277, -2.282], ["C", 0.874, 0.1979, -1.871], ["C", 0.6124, 0.9511, -1.778], ["C", 0.8284, 0.2475, -0.446], ["C", 0.1716, 0.7525, 0.446], ["C", 0.3876, 0.0489, 1.778], ["C", 0.126, 0.8021, 1.871], ["C", 0.8574, 0.5723, 2.282], ["C", 0.3273, 0.9021, 2.427], ["C", 0.0608, 0.6719, 2.791], ["O", 0.1672, 0.5593, -2.613], ["O", 0.4776, 0.8602, -2.426], ["O", 0.052, 0.1204, -1.802], ["O", 0.6869, 0.5998, -1.567], ["O", 0.2751, 0.377, -1.558], ["O", 0.6899, 0.9231, -0.664], ["O", 0.0873, 0.8052, -0.531], ["O", 0.7027, 0.3381, -0.315], ["O", 0.2973, 0.6619, 0.315], ["O", 0.9127, 0.1948, 0.531], ["O", 0.3101, 0.0769, 0.664], ["O", 0.7249, 0.623, 1.558], ["O", 0.3131, 0.4002, 1.567], ["O", 0.948, 0.8796, 1.802], ["O", 0.5224, 0.1398, 2.426], ["O", 0.8328, 0.4407, 2.613]], "relaxed_in": "r²SCAN+rVV10"}, "bulk_crystal": {"cell": {"a": 6.369, "b": 6.989, "c": 9.673, "alpha": 84.36, "beta": 77.54, "gamma": 79.83}, "sites": [["Zn", "1a", 0, 0, 0], ["Zn", "2i", 0.4464, 0.7684, 0.3392], ["H", "2i", 0.0639, 0.4574, 0.7357], ["H", "2i", 0.1169, 0.408, 0.3618], ["H", "2i", 0.2093, 0.5092, 0.056], ["H", "2i", 0.2124, 0.7672, 0.8141], ["H", "2i", 0.2748, 0.0504, 0.6134], ["H", "2i", 0.3338, 0.1841, 0.4793], ["H", "2i", 0.4071, 0.3389, 0.1186], ["C", "2i", 0.0076, 0.6058, 0.6964], ["C", "2i", 0.0832, 0.2657, 0.1785], ["C", "2i", 0.1734, 0.0573, 0.2294], ["C", "2i", 0.1972, 0.6792, 0.5956], ["C", "2i", 0.2617, 0.353, 0.073], ["C", "2i", 0.3304, 0.2684, 0.9289], ["O", "2i", 0.0898, 0.7441, 0.8939], ["O", "2i", 0.133, 0.9148, 0.177], ["O", "2i", 0.2516, 0.6178, 0.4719], ["O", "2i", 0.2839, 0.1089, 0.9049], ["O", "2i", 0.2951, 0.7971, 0.6381], ["O", "2i", 0.2917, 0.0408, 0.3215], ["O", "2i", 0.3022, 0.1833, 0.5825], ["O", "2i", 0.4416, 0.3691, 0.8333]], "relaxed_in": "r²SCAN+rVV10", "starting_structure": "a measured one from the Crystallography Open Database"}}, "values": {"exfoliation_energy_meV_per_Å2": 18.5, "exfoliation_energy_meV_per_atom": 25, "layer_band_gap_eV": 5.04, "layer_gap_is_direct": null, "layer_least_direct_gap_eV": 5.06, "layer_least_direct_gap_at": "k = (0.5, 0)", "layer_band_gap_hse06_eV": 6.48, "layer_ionisation_energy_eV": 6.69, "layer_electron_affinity_eV": 1.65, "layer_magnetic_order": "none", "layer_thickness_between_outermost_nuclei_Å": 7.56, "layer_strain_when_freed_percent": {"least": -3.7, "greatest": -0.6}, "layer_spacing_in_the_crystal_Å": 6.87, "shortest_contact_between_layers_Å": 2.27}, "ground_state": {"method": "r²SCAN+rVV10", "program": "dft", "energy_above_hull_meV_per_atom": 123, "magnetic_order": "none"}, "notes_on_the_results": {"notes": ["The layer changes its shape when it's freed, with atoms moving by up to 1.1 Å.", "The layer's gap comes out indirect, with its valence top at a point near k = (0.17, 0.28) and its conduction bottom at k = (0.5, 0), but by under 0.1 eV, too little for the method to settle.", "In HSE06, by the DFT code, at the same positions and without spin–orbit coupling, the layer's gap is 6.48 eV, direct or nearly so. The crystal's gap in HSE06 is 6.52 eV."]}, "run_times": {"this_property": ["r²SCAN+rVV10 single point, 12 runs (45 atoms): from 8 s to 13 s (both of those: 48 k-points) on 16 vCPUs (AMD EPYC), summing to 2.2 min.", "r²SCAN+rVV10 relaxation in a fixed cell, 12 runs (45 atoms): from 19 s (12 k-points, cell with vacuum, 6 steps) to 50 s (12 k-points, cell with vacuum, 17 steps) on 16 vCPUs (AMD EPYC), summing to 6.3 min.", "r²SCAN+rVV10 single point with band energies, 2 runs (45 atoms, 12 k-points, cell with vacuum): 27 s (bands at 29 k-points) and 41 s (bands at 47 k-points) on 16 vCPUs (AMD EPYC).", "HSE06 single point with band energies (45 atoms, 6 k-points, bands at 2 k-points, cell with vacuum): 28 s on 32 vCPUs (AMD EPYC).", "HSE06 single point with band energies (45 atoms, 18 k-points, bands at 7 k-points): 28 s on 16 vCPUs (AMD EPYC).", "Together these used 3.0 vCPU-hours."]}}